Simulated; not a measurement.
{"material": "amorphous La₀.₇B₀.₃O₁.₂₉N₀.₁₄ on GaN", "family": "amorphous insulators on GaN and silicon carbide", "design": {"channel": "GaN", "host": "La", "guest": "B", "share": 0.3, "nitrogen": 0.1}, "what": "one periodic stack of amorphous La₀.₇B₀.₃O₁.₂₉N₀.₁₄ and GaN(0001), with two interfaces", "formula": "Ga120La30B13H18N127O63", "method": "Quenched from the melt with the learned potential PET-MAD, and partly relaxed in r²SCAN with the channel's inner planes held. The barriers use this stack's line-up, HSE06 edges for the channel, and dielectric-dependent PBE0 edges for the vibrating glass. The channel is two mirrored halves, whose backs are capped with hydrogen and face each other across a gap.", "check_against_measurements": {"summary": "Barriers for holes were compared with 18 photoemission values from three groups, mostly of simple oxides on GaN. A change of insulator within one group's values was 0.63 eV off, against 1.03 eV for predicting no change, but among the metal oxides alone it was hardly better than predicting no change. Barriers for electrons failed the same check (1.6 eV off, no better than no change), and oxynitrides, the interface's own dipole and the other properties are unchecked.", "properties": {"barrier for holes": {"bar": "missed, with an error in a change of 0.63 eV, where 0.5 was allowed and predicting no change gives 1.03", "least_change_taken_as_resolved": "0.65 eV"}}, "failed": {"barrier for electrons": "an error in a change of 1.63 eV, against a bar of 0.50 and 1.60 for predicting no change"}}, "known_limit": "Against 12 measured cases on GaN and SiC, ten of this method's conduction edges were within about 0.8 eV, as often high as low. MgO's was about 3 eV too low, and that of an oxide of Al and Ti 1.5 eV too high. So a change in the barrier for electrons between insulators was no better than predicting none.", "caveats": ["By our own rule, a cell is partly crystallised if its cations' strongest Bragg peak is over half a perfect crystal's. Glassy ones have 0.15 to 0.4 of it, and some lie between.", "The hybrid's gaps of these glasses can miss those of real films by about 2 eV either way. Silica's is 9.9 eV against a measured 8.9 (Afanas'ev and Stesmans, 2000), and MgO's barriers on GaN are 2.3 eV for holes and 0.1 for electrons, against a measured 1.2 and 2.8 (Supardan and colleagues, 2019)."], "against_photoemission": "This very pair wasn't compared. In the check's La₂O₃ on GaN, the barrier for holes is 0.97 eV below one group's measured value. Nitrogen moves the valence edge, and this design may miss by another amount.", "quench_ps": 13.8, "partly_crystallised": false, "strongest_bragg_peak_of_the_cations": 0.22, "barriers_ev": {"electrons": 2.133, "holes": -0.386}, "r2scan_gap_at_one_k_point_ev": 1.786, "largest_force_left_ev_angstrom": 0.227, "structure_from_learned_potential": {"lattice_angstrom": [[9.567, 5.524, 0.0], [-9.567, 5.524, 0.0], [0.0, 0.0, 46.793]], "sites_fractional": [["Ga", 0.0027, 0.4956, 0.599], ["Ga", 0.1594, 0.8174, 0.5969], ["Ga", 0.0011, 0.9973, 0.5988], ["Ga", 0.1711, 0.3316, 0.6031], ["Ga", 0.3355, 0.667, 0.604], ["Ga", 0.3293, 0.1635, 0.6003], ["Ga", 0.5054, 0.5031, 0.6003], ["Ga", 0.6684, 0.8402, 0.5985], ["Ga", 0.4966, 0.9971, 0.5981], ["Ga", 0.6589, 0.3268, 0.5984], ["Ga", 0.8328, 0.6639, 0.5896], ["Ga", 0.8356, 0.1665, 0.6003], ["N", 0.1684, 0.6581, 0.5851], ["N", 0.3254, 0.9921, 0.586], ["N", 0.1666, 0.1655, 0.5862], ["N", 0.3358, 0.5005, 0.5882], ["N", 0.4981, 0.832, 0.586], ["N", 0.497, 0.3324, 0.5854], ["N", 0.6685, 0.6708, 0.5849], ["N", 0.8374, 0.0024, 0.5853], ["N", 0.667, 0.1644, 0.5857], ["N", 0.8309, 0.4938, 0.5866], ["N", 0.0002, 0.8306, 0.584], ["N", 0.0046, 0.3316, 0.5867], ["Ga", 0.1681, 0.6652, 0.5438], ["Ga", 0.3327, 0.9998, 0.544], ["Ga", 0.1674, 0.1678, 0.5445], ["Ga", 0.3326, 0.5001, 0.5456], ["Ga", 0.4985, 0.8324, 0.5443], ["Ga", 0.4989, 0.3332, 0.544], ["Ga", 0.664, 0.6671, 0.5427], ["Ga", 0.834, 0.0008, 0.544], ["Ga", 0.6672, 0.1657, 0.5439], ["Ga", 0.8332, 0.4965, 0.543], ["Ga", 0.0024, 0.8359, 0.5422], ["Ga", 0.0015, 0.3324, 0.5447], ["N", 0.0, 0.5, 0.5304], ["N", 0.1667, 0.8333, 0.5304], ["N", 0.0, 0.0, 0.5304], ["N", 0.1667, 0.3333, 0.5304], ["N", 0.3333, 0.6667, 0.5304], ["N", 0.3333, 0.1667, 0.5304], ["N", 0.5, 0.5, 0.5304], ["N", 0.6667, 0.8333, 0.5304], ["N", 0.5, 0.0, 0.5304], ["N", 0.6667, 0.3333, 0.5304], ["N", 0.8333, 0.6667, 0.5304], ["N", 0.8333, 0.1667, 0.5304], ["Ga", 0.0, 0.5, 0.4886], ["Ga", 0.1667, 0.8333, 0.4886], ["Ga", 0.0, 0.0, 0.4886], ["Ga", 0.1667, 0.3333, 0.4886], ["Ga", 0.3333, 0.6667, 0.4886], ["Ga", 0.3333, 0.1667, 0.4886], ["Ga", 0.5, 0.5, 0.4886], ["Ga", 0.6667, 0.8333, 0.4886], ["Ga", 0.5, 0.0, 0.4886], ["Ga", 0.6667, 0.3333, 0.4886], ["Ga", 0.8333, 0.6667, 0.4886], ["Ga", 0.8333, 0.1667, 0.4886], ["N", 0.1667, 0.6667, 0.4749], ["N", 0.3333, 1.0, 0.4749], ["N", 0.1667, 0.1667, 0.4749], ["N", 0.3333, 0.5, 0.4749], ["N", 0.5, 0.8333, 0.4749], ["N", 0.5, 0.3333, 0.4749], ["N", 0.6667, 0.6667, 0.4749], ["N", 0.8333, 1.0, 0.4749], ["N", 0.6667, 0.1667, 0.4749], ["N", 0.8333, 0.5, 0.4749], ["N", 0.0, 0.8333, 0.4749], ["N", 1.0, 0.3333, 0.4749], ["Ga", 0.1667, 0.6667, 0.4331], ["Ga", 0.3333, 1.0, 0.4331], ["Ga", 0.1667, 0.1667, 0.4331], ["Ga", 0.3333, 0.5, 0.4331], ["Ga", 0.5, 0.8333, 0.4331], ["Ga", 0.5, 0.3333, 0.4331], ["Ga", 0.6667, 0.6667, 0.4331], ["Ga", 0.8333, 1.0, 0.4331], ["Ga", 0.6667, 0.1667, 0.4331], ["Ga", 0.8333, 0.5, 0.4331], ["Ga", 0.0, 0.8333, 0.4331], ["Ga", 1.0, 0.3333, 0.4331], ["N", 0.0, 0.5, 0.4194], ["N", 0.1667, 0.8333, 0.4194], ["N", 0.0, 0.0, 0.4194], ["N", 0.1667, 0.3333, 0.4194], ["N", 0.3333, 0.6667, 0.4194], ["N", 0.3333, 0.1667, 0.4194], ["N", 0.5, 0.5, 0.4194], ["N", 0.6667, 0.8333, 0.4194], ["N", 0.5, 0.0, 0.4194], ["N", 0.6667, 0.3333, 0.4194], ["N", 0.8333, 0.6667, 0.4194], ["N", 0.8333, 0.1667, 0.4194], ["Ga", 0.0, 0.5, 0.3776], ["Ga", 0.1667, 0.8333, 0.3776], ["Ga", 0.0, 0.0, 0.3776], ["Ga", 0.1667, 0.3333, 0.3776], ["Ga", 0.3333, 0.6667, 0.3776], ["Ga", 0.3333, 0.1667, 0.3776], ["Ga", 0.5, 0.5, 0.3776], ["Ga", 0.6667, 0.8333, 0.3776], ["Ga", 0.5, 0.0, 0.3776], ["Ga", 0.6667, 0.3333, 0.3776], ["Ga", 0.8333, 0.6667, 0.3776], ["Ga", 0.8333, 0.1667, 0.3776], ["N", 0.1667, 0.6667, 0.3639], ["N", 0.3333, 1.0, 0.3639], ["N", 0.1667, 0.1667, 0.3639], ["N", 0.3333, 0.5, 0.3639], ["N", 0.5, 0.8333, 0.3639], ["N", 0.5, 0.3333, 0.3639], ["N", 0.6667, 0.6667, 0.3639], ["N", 0.8333, 1.0, 0.3639], ["N", 0.6667, 0.1667, 0.3639], ["N", 0.8333, 0.5, 0.3639], ["N", 0.0, 0.8333, 0.3639], ["N", 1.0, 0.3333, 0.3639], ["H", 0.3333, 1.0, 0.3421], ["H", 0.1667, 0.1667, 0.3421], ["H", 0.3333, 0.5, 0.3421], ["H", 0.5, 0.8333, 0.3421], ["H", 0.6667, 0.6667, 0.3421], ["H", 0.6667, 0.1667, 0.3421], ["H", 0.8333, 0.5, 0.3421], ["H", 0.0, 0.8333, 0.3421], ["H", 1.0, 0.3333, 0.3421], ["Ga", 0.9955, 0.4973, 0.0007], ["Ga", 0.1587, 0.8315, 0.0009], ["Ga", 0.0019, 0.0071, 0.9988], ["Ga", 0.1701, 0.3342, 0.0014], ["Ga", 0.3274, 0.6659, 0.999], ["Ga", 0.3384, 0.1674, 0.9971], ["Ga", 0.4924, 0.4994, 0.9996], ["Ga", 0.671, 0.835, 0.0031], ["Ga", 0.498, 0.9996, 0.0079], ["Ga", 0.6728, 0.3449, 0.9981], ["Ga", 0.8325, 0.6625, 0.0031], ["Ga", 0.8214, 0.156, 1.0], ["N", 0.1622, 0.666, 0.0137], ["N", 0.3304, 0.9987, 0.0146], ["N", 0.1732, 0.168, 0.013], ["N", 0.3308, 0.5037, 0.0147], ["N", 0.499, 0.8318, 0.0137], ["N", 0.501, 0.3354, 0.0116], ["N", 0.662, 0.6624, 0.0136], ["N", 0.8352, 0.0009, 0.0155], ["N", 0.6626, 0.1722, 0.0137], ["N", 0.8329, 0.4972, 0.0161], ["N", 0.9954, 0.8369, 0.0142], ["N", 0.9953, 0.3267, 0.0119], ["Ga", 0.1661, 0.6666, 0.0554], ["Ga", 0.3311, 0.0003, 0.0565], ["Ga", 0.1676, 0.1662, 0.055], ["Ga", 0.3333, 0.5006, 0.0559], ["Ga", 0.4994, 0.8312, 0.0565], ["Ga", 0.5001, 0.3332, 0.0545], ["Ga", 0.6657, 0.6651, 0.0558], ["Ga", 0.8349, 0.0007, 0.0563], ["Ga", 0.6684, 0.1698, 0.0562], ["Ga", 0.8332, 0.4991, 0.0566], ["Ga", 0.9994, 0.8345, 0.0557], ["Ga", 0.9996, 0.3326, 0.055], ["N", 0.0, 0.5, 0.0692], ["N", 0.1667, 0.8333, 0.0692], ["N", 0.0, 0.0, 0.0692], ["N", 0.1667, 0.3333, 0.0692], ["N", 0.3333, 0.6667, 0.0692], ["N", 0.3333, 0.1667, 0.0692], ["N", 0.5, 0.5, 0.0692], ["N", 0.6667, 0.8333, 0.0692], ["N", 0.5, 0.0, 0.0692], ["N", 0.6667, 0.3333, 0.0692], ["N", 0.8333, 0.6667, 0.0692], ["N", 0.8333, 0.1667, 0.0692], ["Ga", 0.0, 0.5, 0.111], ["Ga", 0.1667, 0.8333, 0.111], ["Ga", 0.0, 0.0, 0.111], ["Ga", 0.1667, 0.3333, 0.111], ["Ga", 0.3333, 0.6667, 0.111], ["Ga", 0.3333, 0.1667, 0.111], ["Ga", 0.5, 0.5, 0.111], ["Ga", 0.6667, 0.8333, 0.111], ["Ga", 0.5, 0.0, 0.111], ["Ga", 0.6667, 0.3333, 0.111], ["Ga", 0.8333, 0.6667, 0.111], ["Ga", 0.8333, 0.1667, 0.111], ["N", 0.1667, 0.6667, 0.1247], ["N", 0.3333, 1.0, 0.1247], ["N", 0.1667, 0.1667, 0.1247], ["N", 0.3333, 0.5, 0.1247], ["N", 0.5, 0.8333, 0.1247], ["N", 0.5, 0.3333, 0.1247], ["N", 0.6667, 0.6667, 0.1247], ["N", 0.8333, 1.0, 0.1247], ["N", 0.6667, 0.1667, 0.1247], ["N", 0.8333, 0.5, 0.1247], ["N", 0.0, 0.8333, 0.1247], ["N", 1.0, 0.3333, 0.1247], ["Ga", 0.1667, 0.6667, 0.1665], ["Ga", 0.3333, 1.0, 0.1665], ["Ga", 0.1667, 0.1667, 0.1665], ["Ga", 0.3333, 0.5, 0.1665], ["Ga", 0.5, 0.8333, 0.1665], ["Ga", 0.5, 0.3333, 0.1665], ["Ga", 0.6667, 0.6667, 0.1665], ["Ga", 0.8333, 1.0, 0.1665], ["Ga", 0.6667, 0.1667, 0.1665], ["Ga", 0.8333, 0.5, 0.1665], ["Ga", 0.0, 0.8333, 0.1665], ["Ga", 1.0, 0.3333, 0.1665], ["N", 0.0, 0.5, 0.1802], ["N", 0.1667, 0.8333, 0.1802], ["N", 0.0, 0.0, 0.1802], ["N", 0.1667, 0.3333, 0.1802], ["N", 0.3333, 0.6667, 0.1802], ["N", 0.3333, 0.1667, 0.1802], ["N", 0.5, 0.5, 0.1802], ["N", 0.6667, 0.8333, 0.1802], ["N", 0.5, 0.0, 0.1802], ["N", 0.6667, 0.3333, 0.1802], ["N", 0.8333, 0.6667, 0.1802], ["N", 0.8333, 0.1667, 0.1802], ["Ga", 0.0, 0.5, 0.222], ["Ga", 0.1667, 0.8333, 0.222], ["Ga", 0.0, 0.0, 0.222], ["Ga", 0.1667, 0.3333, 0.222], ["Ga", 0.3333, 0.6667, 0.222], ["Ga", 0.3333, 0.1667, 0.222], ["Ga", 0.5, 0.5, 0.222], ["Ga", 0.6667, 0.8333, 0.222], ["Ga", 0.5, 0.0, 0.222], ["Ga", 0.6667, 0.3333, 0.222], ["Ga", 0.8333, 0.6667, 0.222], ["Ga", 0.8333, 0.1667, 0.222], ["N", 0.1667, 0.6667, 0.2357], ["N", 0.3333, 1.0, 0.2357], ["N", 0.1667, 0.1667, 0.2357], ["N", 0.3333, 0.5, 0.2357], ["N", 0.5, 0.8333, 0.2357], ["N", 0.5, 0.3333, 0.2357], ["N", 0.6667, 0.6667, 0.2357], ["N", 0.8333, 1.0, 0.2357], ["N", 0.6667, 0.1667, 0.2357], ["N", 0.8333, 0.5, 0.2357], ["N", 0.0, 0.8333, 0.2357], ["N", 1.0, 0.3333, 0.2357], ["H", 0.3333, 1.0, 0.2575], ["H", 0.1667, 0.1667, 0.2575], ["H", 0.3333, 0.5, 0.2575], ["H", 0.5, 0.8333, 0.2575], ["H", 0.6667, 0.6667, 0.2575], ["H", 0.6667, 0.1667, 0.2575], ["H", 0.8333, 0.5, 0.2575], ["H", 0.0, 0.8333, 0.2575], ["H", 1.0, 0.3333, 0.2575], ["O", 0.8534, 0.1848, 0.6392], ["La", 0.2934, 0.4974, 0.868], ["O", 0.557, 0.5308, 0.638], ["La", 0.5225, 0.8675, 0.6704], ["O", 0.5331, 0.488, 0.763], ["La", 0.9968, 0.1394, 0.6673], ["O", 0.9974, 0.0338, 0.9599], ["O", 0.96, 0.8521, 0.6887], ["O", 0.8824, 0.5592, 0.9214], ["O", 0.8005, 0.2558, 0.9054], ["O", 0.7632, 0.4082, 0.723], ["O", 0.3707, 0.4759, 0.7098], ["La", 0.3254, 0.3021, 0.7472], ["O", 0.3352, 0.28, 0.8035], ["O", 0.3409, 0.6974, 0.642], ["O", 0.6005, 0.0602, 0.8415], ["La", 0.64, 0.9575, 0.7983], ["La", 0.4078, 0.3689, 0.6693], ["O", 0.3194, 0.6703, 0.9602], ["O", 0.6672, 0.7993, 0.6945], ["O", 0.196, 0.3498, 0.9615], ["La", 0.7641, 0.7347, 0.6598], ["N", 0.1566, 0.8116, 0.7844], ["O", 0.3779, 0.0091, 0.7966], ["O", 0.6785, 0.8569, 0.6372], ["La", 0.7314, 0.7861, 0.8647], ["O", 0.9718, 0.4976, 0.9614], ["O", 0.5915, 0.0424, 0.7577], ["B", 0.2567, 0.9938, 0.9566], ["O", 0.7808, 0.9718, 0.9214], ["O", 0.0494, 0.1949, 0.8881], ["N", 0.4449, 0.7506, 0.7774], ["O", 0.0057, 0.9705, 0.6374], ["La", 0.9465, 0.692, 0.7203], ["La", 0.1827, 0.5181, 0.7121], ["B", 0.4856, 0.1563, 0.6399], ["O", 0.3171, 0.4571, 0.9188], ["O", 0.0916, 0.6227, 0.7497], ["O", 0.8439, 0.634, 0.965], ["La", 0.5928, 0.1473, 0.932], ["O", 0.0287, 0.4176, 0.8462], ["B", 0.0591, 0.6295, 0.6516], ["La", 0.6701, 0.4718, 0.8925], ["O", 0.7144, 0.3796, 0.9582], ["O", 0.4987, 0.7378, 0.877], ["O", 0.1848, 0.3101, 0.6425], ["O", 0.6151, 0.2829, 0.6382], ["La", 0.9053, 0.8241, 0.9333], ["O", 0.2392, 0.1521, 0.8461], ["La", 0.9716, 0.231, 0.9336], ["La", 0.3612, 0.8945, 0.7481], ["La", 0.7954, 0.3065, 0.6723], ["O", 0.5187, 0.3139, 0.7103], ["O", 0.0684, 0.6421, 0.6807], ["La", 0.1559, 0.6851, 0.9298], ["La", 0.9446, 0.8998, 0.7852], ["O", 0.9809, 0.9529, 0.8862], ["O", 0.212, 0.6491, 0.8826], ["B", 0.3214, 0.4322, 0.9474], ["O", 0.7171, 0.7859, 0.8153], ["O", 0.6827, 0.0956, 0.6937], ["N", 0.3567, 0.1557, 0.6406], ["O", 0.6959, 0.8469, 0.9636], ["B", 0.9669, 0.0629, 0.8766], ["N", 0.3549, 0.1295, 0.9563], ["O", 0.652, 0.3833, 0.8163], ["N", 0.1564, 0.8619, 0.9609], ["O", 0.2023, 0.9326, 0.717], ["O", 0.4844, 0.1832, 0.8869], ["La", 0.0408, 0.6389, 0.8487], ["O", 0.8505, 0.6777, 0.7644], ["B", 0.2159, 0.1932, 0.8194], ["La", 0.1781, 0.9424, 0.6657], ["O", 0.1731, 0.3845, 0.7528], ["B", 0.2571, 0.892, 0.806], ["B", 0.8509, 0.515, 0.951], ["O", 0.0914, 0.7479, 0.6349], ["La", 0.8258, 0.2247, 0.8596], ["N", 0.3226, 0.5572, 0.8173], ["B", 0.086, 0.6669, 0.7776], ["La", 0.407, 0.8889, 0.8742], ["La", 0.5515, 0.5358, 0.8111], ["B", 0.3754, 0.6546, 0.7972], ["O", 0.6906, 0.6733, 0.9107], ["O", 0.9779, 0.3017, 0.6984], ["O", 0.6934, 0.5503, 0.6986], ["La", 0.2421, 0.1042, 0.8959], ["O", 0.3914, 0.7505, 0.7145], ["O", 0.995, 0.4999, 0.639], ["O", 0.2448, 0.8616, 0.8349], ["O", 0.7965, 0.9541, 0.7636], ["O", 0.8642, 0.0371, 0.8569], ["La", 0.5563, 0.6793, 0.7335], ["B", 0.7496, 0.9777, 0.9494], ["La", 0.8033, 0.1345, 0.7361], ["O", 0.4897, 0.0318, 0.6382], ["O", 0.2043, 0.8923, 0.8993], ["La", 0.0792, 0.3685, 0.7966], ["O", 0.8324, 0.6267, 0.8614], ["N", 0.7641, 0.1038, 0.9617], ["La", 0.777, 0.4296, 0.7753], ["O", 0.0095, 0.5616, 0.7977], ["O", 0.4515, 0.4938, 0.9605], ["O", 0.847, 0.2612, 0.7819], ["O", 0.1063, 0.041, 0.7467], ["O", 0.0852, 0.1512, 0.8089], ["B", 0.1593, 0.031, 0.7213], ["La", 0.5106, 0.7171, 0.9281], ["La", 0.4689, 0.182, 0.832], ["O", 0.1944, 0.1337, 0.7001], ["O", 0.5085, 0.4881, 0.8605], ["O", 0.4709, 0.9118, 0.9216], ["B", 0.6524, 0.4216, 0.7114]]}, "structure_after_r2scan": {"lattice_angstrom": [[9.567, 5.524, 0.0], [-9.567, 5.524, 0.0], [0.0, 0.0, 46.793]], "sites_fractional": [["Ga", 0.0028, 0.4974, 0.5995], ["Ga", 0.1595, 0.8191, 0.5974], ["Ga", 0.0005, 0.999, 0.5989], ["Ga", 0.1735, 0.3359, 0.6023], ["Ga", 0.3362, 0.6701, 0.6035], ["Ga", 0.329, 0.1656, 0.6007], ["Ga", 0.5089, 0.5071, 0.6004], ["Ga", 0.6678, 0.8418, 0.5987], ["Ga", 0.4964, 0.9984, 0.5984], ["Ga", 0.6594, 0.3283, 0.5988], ["Ga", 0.8331, 0.6658, 0.5906], ["Ga", 0.8361, 0.1683, 0.601], ["N", 0.1674, 0.6598, 0.585], ["N", 0.3254, 0.9937, 0.586], ["N", 0.1669, 0.1675, 0.5861], ["N", 0.3389, 0.5043, 0.5878], ["N", 0.4987, 0.8349, 0.5855], ["N", 0.4979, 0.3345, 0.5855], ["N", 0.6701, 0.6741, 0.5845], ["N", 0.8371, 0.0044, 0.5854], ["N", 0.6672, 0.1658, 0.5858], ["N", 0.8307, 0.4952, 0.5865], ["N", 0.0006, 0.8322, 0.584], ["N", 0.0052, 0.3341, 0.5866], ["Ga", 0.1679, 0.6654, 0.544], ["Ga", 0.3326, 0.9998, 0.5443], ["Ga", 0.1675, 0.1679, 0.5447], ["Ga", 0.3333, 0.5008, 0.5457], ["Ga", 0.4987, 0.8329, 0.5443], ["Ga", 0.499, 0.3335, 0.5443], ["Ga", 0.6645, 0.6675, 0.5429], ["Ga", 0.8339, 0.0012, 0.5443], ["Ga", 0.6673, 0.1658, 0.5443], ["Ga", 0.8331, 0.4968, 0.5434], ["Ga", 0.0022, 0.8358, 0.5426], ["Ga", 0.0014, 0.3327, 0.5449], ["N", 0.0, 0.5, 0.5304], ["N", 0.1667, 0.8333, 0.5304], ["N", 0.0, 0.0, 0.5304], ["N", 0.1667, 0.3333, 0.5304], ["N", 0.3333, 0.6667, 0.5304], ["N", 0.3333, 0.1667, 0.5304], ["N", 0.5, 0.5, 0.5304], ["N", 0.6667, 0.8333, 0.5304], ["N", 0.5, 0.0, 0.5304], ["N", 0.6667, 0.3333, 0.5304], ["N", 0.8333, 0.6667, 0.5304], ["N", 0.8333, 0.1667, 0.5304], ["Ga", 0.0, 0.5, 0.4886], ["Ga", 0.1667, 0.8333, 0.4886], ["Ga", 0.0, 0.0, 0.4886], ["Ga", 0.1667, 0.3333, 0.4886], ["Ga", 0.3333, 0.6667, 0.4886], ["Ga", 0.3333, 0.1667, 0.4886], ["Ga", 0.5, 0.5, 0.4886], ["Ga", 0.6667, 0.8333, 0.4886], ["Ga", 0.5, 0.0, 0.4886], ["Ga", 0.6667, 0.3333, 0.4886], ["Ga", 0.8333, 0.6667, 0.4886], ["Ga", 0.8333, 0.1667, 0.4886], ["N", 0.1667, 0.6667, 0.4749], ["N", 0.3333, 1.0, 0.4749], ["N", 0.1667, 0.1667, 0.4749], ["N", 0.3333, 0.5, 0.4749], ["N", 0.5, 0.8333, 0.4749], ["N", 0.5, 0.3333, 0.4749], ["N", 0.6667, 0.6667, 0.4749], ["N", 0.8333, 1.0, 0.4749], ["N", 0.6667, 0.1667, 0.4749], ["N", 0.8333, 0.5, 0.4749], ["N", 0.0, 0.8333, 0.4749], ["N", 1.0, 0.3333, 0.4749], ["Ga", 0.1667, 0.6667, 0.4331], ["Ga", 0.3333, 1.0, 0.4331], ["Ga", 0.1667, 0.1667, 0.4331], ["Ga", 0.3333, 0.5, 0.4331], ["Ga", 0.5, 0.8333, 0.4331], ["Ga", 0.5, 0.3333, 0.4331], ["Ga", 0.6667, 0.6667, 0.4331], ["Ga", 0.8333, 1.0, 0.4331], ["Ga", 0.6667, 0.1667, 0.4331], ["Ga", 0.8333, 0.5, 0.4331], ["Ga", 0.0, 0.8333, 0.4331], ["Ga", 1.0, 0.3333, 0.4331], ["N", 0.0, 0.5, 0.4194], ["N", 0.1667, 0.8333, 0.4194], ["N", 0.0, 0.0, 0.4194], ["N", 0.1667, 0.3333, 0.4194], ["N", 0.3333, 0.6667, 0.4194], ["N", 0.3333, 0.1667, 0.4194], ["N", 0.5, 0.5, 0.4194], ["N", 0.6667, 0.8333, 0.4194], ["N", 0.5, 0.0, 0.4194], ["N", 0.6667, 0.3333, 0.4194], ["N", 0.8333, 0.6667, 0.4194], ["N", 0.8333, 0.1667, 0.4194], ["Ga", 0.0, 0.5, 0.3776], ["Ga", 0.1667, 0.8333, 0.3776], ["Ga", 0.0, 0.0, 0.3776], ["Ga", 0.1667, 0.3333, 0.3776], ["Ga", 0.3333, 0.6667, 0.3776], ["Ga", 0.3333, 0.1667, 0.3776], ["Ga", 0.5, 0.5, 0.3776], ["Ga", 0.6667, 0.8333, 0.3776], ["Ga", 0.5, 0.0, 0.3776], ["Ga", 0.6667, 0.3333, 0.3776], ["Ga", 0.8333, 0.6667, 0.3776], ["Ga", 0.8333, 0.1667, 0.3776], ["N", 0.1667, 0.6667, 0.3639], ["N", 0.3333, 1.0, 0.3639], ["N", 0.1667, 0.1667, 0.3639], ["N", 0.3333, 0.5, 0.3639], ["N", 0.5, 0.8333, 0.3639], ["N", 0.5, 0.3333, 0.3639], ["N", 0.6667, 0.6667, 0.3639], ["N", 0.8333, 1.0, 0.3639], ["N", 0.6667, 0.1667, 0.3639], ["N", 0.8333, 0.5, 0.3639], ["N", 0.0, 0.8333, 0.3639], ["N", 1.0, 0.3333, 0.3639], ["H", 0.3333, 1.0, 0.3421], ["H", 0.1667, 0.1667, 0.3421], ["H", 0.3333, 0.5, 0.3421], ["H", 0.5, 0.8333, 0.3421], ["H", 0.6667, 0.6667, 0.3421], ["H", 0.6667, 0.1667, 0.3421], ["H", 0.8333, 0.5, 0.3421], ["H", 0.0, 0.8333, 0.3421], ["H", 1.0, 0.3333, 0.3421], ["Ga", 0.9979, 0.4983, 0.0006], ["Ga", 0.1603, 0.8312, 0.0007], ["Ga", 0.0042, 0.0076, 0.9985], ["Ga", 0.1718, 0.3344, 0.0013], ["Ga", 0.3285, 0.666, 0.9984], ["Ga", 0.34, 0.1664, 0.9967], ["Ga", 0.4933, 0.4993, 0.9992], ["Ga", 0.6734, 0.8362, 0.0025], ["Ga", 0.4991, 0.0005, 0.0072], ["Ga", 0.6751, 0.3462, 0.9975], ["Ga", 0.8341, 0.6632, 0.0029], ["Ga", 0.8239, 0.1567, 0.9993], ["N", 0.1644, 0.6664, 0.0139], ["N", 0.3315, 0.9985, 0.0149], ["N", 0.1755, 0.1687, 0.0131], ["N", 0.3325, 0.5042, 0.0147], ["N", 0.5009, 0.8327, 0.0134], ["N", 0.5027, 0.3356, 0.0115], ["N", 0.663, 0.6628, 0.0134], ["N", 0.8371, 0.0016, 0.0154], ["N", 0.6646, 0.173, 0.0134], ["N", 0.8346, 0.4978, 0.016], ["N", 0.997, 0.8372, 0.0143], ["N", 0.9974, 0.3275, 0.0122], ["Ga", 0.1664, 0.6666, 0.0552], ["Ga", 0.3313, 0.0002, 0.0562], ["Ga", 0.168, 0.1663, 0.0548], ["Ga", 0.3334, 0.5007, 0.0556], ["Ga", 0.4994, 0.8312, 0.0559], ["Ga", 0.5003, 0.3332, 0.0541], ["Ga", 0.6657, 0.6652, 0.0554], ["Ga", 0.8351, 0.0008, 0.056], ["Ga", 0.6684, 0.17, 0.0557], ["Ga", 0.8333, 0.4991, 0.0564], ["Ga", 0.9996, 0.8347, 0.0554], ["Ga", 0.9998, 0.3325, 0.0547], ["N", 0.0, 0.5, 0.0692], ["N", 0.1667, 0.8333, 0.0692], ["N", 0.0, 0.0, 0.0692], ["N", 0.1667, 0.3333, 0.0692], ["N", 0.3333, 0.6667, 0.0692], ["N", 0.3333, 0.1667, 0.0692], ["N", 0.5, 0.5, 0.0692], ["N", 0.6667, 0.8333, 0.0692], ["N", 0.5, 0.0, 0.0692], ["N", 0.6667, 0.3333, 0.0692], ["N", 0.8333, 0.6667, 0.0692], ["N", 0.8333, 0.1667, 0.0692], ["Ga", 0.0, 0.5, 0.111], ["Ga", 0.1667, 0.8333, 0.111], ["Ga", 0.0, 0.0, 0.111], ["Ga", 0.1667, 0.3333, 0.111], ["Ga", 0.3333, 0.6667, 0.111], ["Ga", 0.3333, 0.1667, 0.111], ["Ga", 0.5, 0.5, 0.111], ["Ga", 0.6667, 0.8333, 0.111], ["Ga", 0.5, 0.0, 0.111], ["Ga", 0.6667, 0.3333, 0.111], ["Ga", 0.8333, 0.6667, 0.111], ["Ga", 0.8333, 0.1667, 0.111], ["N", 0.1667, 0.6667, 0.1247], ["N", 0.3333, 1.0, 0.1247], ["N", 0.1667, 0.1667, 0.1247], ["N", 0.3333, 0.5, 0.1247], ["N", 0.5, 0.8333, 0.1247], ["N", 0.5, 0.3333, 0.1247], ["N", 0.6667, 0.6667, 0.1247], ["N", 0.8333, 1.0, 0.1247], ["N", 0.6667, 0.1667, 0.1247], ["N", 0.8333, 0.5, 0.1247], ["N", 0.0, 0.8333, 0.1247], ["N", 1.0, 0.3333, 0.1247], ["Ga", 0.1667, 0.6667, 0.1665], ["Ga", 0.3333, 1.0, 0.1665], ["Ga", 0.1667, 0.1667, 0.1665], ["Ga", 0.3333, 0.5, 0.1665], ["Ga", 0.5, 0.8333, 0.1665], ["Ga", 0.5, 0.3333, 0.1665], ["Ga", 0.6667, 0.6667, 0.1665], ["Ga", 0.8333, 1.0, 0.1665], ["Ga", 0.6667, 0.1667, 0.1665], ["Ga", 0.8333, 0.5, 0.1665], ["Ga", 0.0, 0.8333, 0.1665], ["Ga", 1.0, 0.3333, 0.1665], ["N", 0.0, 0.5, 0.1802], ["N", 0.1667, 0.8333, 0.1802], ["N", 0.0, 0.0, 0.1802], ["N", 0.1667, 0.3333, 0.1802], ["N", 0.3333, 0.6667, 0.1802], ["N", 0.3333, 0.1667, 0.1802], ["N", 0.5, 0.5, 0.1802], ["N", 0.6667, 0.8333, 0.1802], ["N", 0.5, 0.0, 0.1802], ["N", 0.6667, 0.3333, 0.1802], ["N", 0.8333, 0.6667, 0.1802], ["N", 0.8333, 0.1667, 0.1802], ["Ga", 0.0, 0.5, 0.222], ["Ga", 0.1667, 0.8333, 0.222], ["Ga", 0.0, 0.0, 0.222], ["Ga", 0.1667, 0.3333, 0.222], ["Ga", 0.3333, 0.6667, 0.222], ["Ga", 0.3333, 0.1667, 0.222], ["Ga", 0.5, 0.5, 0.222], ["Ga", 0.6667, 0.8333, 0.222], ["Ga", 0.5, 0.0, 0.222], ["Ga", 0.6667, 0.3333, 0.222], ["Ga", 0.8333, 0.6667, 0.222], ["Ga", 0.8333, 0.1667, 0.222], ["N", 0.1667, 0.6667, 0.2357], ["N", 0.3333, 1.0, 0.2357], ["N", 0.1667, 0.1667, 0.2357], ["N", 0.3333, 0.5, 0.2357], ["N", 0.5, 0.8333, 0.2357], ["N", 0.5, 0.3333, 0.2357], ["N", 0.6667, 0.6667, 0.2357], ["N", 0.8333, 1.0, 0.2357], ["N", 0.6667, 0.1667, 0.2357], ["N", 0.8333, 0.5, 0.2357], ["N", 0.0, 0.8333, 0.2357], ["N", 1.0, 0.3333, 0.2357], ["H", 0.3333, 1.0, 0.2575], ["H", 0.1667, 0.1667, 0.2575], ["H", 0.3333, 0.5, 0.2575], ["H", 0.5, 0.8333, 0.2575], ["H", 0.6667, 0.6667, 0.2575], ["H", 0.6667, 0.1667, 0.2575], ["H", 0.8333, 0.5, 0.2575], ["H", 0.0, 0.8333, 0.2575], ["H", 1.0, 0.3333, 0.2575], ["O", 0.8574, 0.1902, 0.6394], ["La", 0.3058, 0.4975, 0.8667], ["O", 0.5702, 0.5411, 0.6376], ["La", 0.5192, 0.876, 0.671], ["O", 0.5292, 0.494, 0.7609], ["La", 0.0111, 0.1548, 0.6669], ["O", 0.0045, 0.0341, 0.9599], ["O", 0.9692, 0.8628, 0.6889], ["O", 0.8931, 0.5653, 0.9218], ["O", 0.8091, 0.2624, 0.9051], ["O", 0.774, 0.4367, 0.7202], ["O", 0.3645, 0.4769, 0.7078], ["La", 0.3291, 0.3083, 0.7456], ["O", 0.3438, 0.2627, 0.8001], ["O", 0.3416, 0.7071, 0.6409], ["O", 0.6067, 0.055, 0.8416], ["La", 0.6382, 0.9552, 0.7974], ["La", 0.4146, 0.381, 0.6687], ["O", 0.3208, 0.6677, 0.9598], ["O", 0.69, 0.8479, 0.6971], ["O", 0.1969, 0.3497, 0.9617], ["La", 0.7679, 0.7562, 0.6624], ["N", 0.1488, 0.7885, 0.7925], ["O", 0.3863, 0.9934, 0.7964], ["O", 0.6716, 0.8608, 0.637], ["La", 0.737, 0.785, 0.8643], ["O", 0.9769, 0.4996, 0.9617], ["O", 0.5919, 0.0276, 0.7543], ["B", 0.2627, 0.9896, 0.9563], ["O", 0.7901, 0.974, 0.921], ["O", 0.0552, 0.1952, 0.8879], ["N", 0.4407, 0.7435, 0.7772], ["O", 0.0037, 0.974, 0.6373], ["La", 0.95, 0.7042, 0.7226], ["La", 0.1815, 0.5202, 0.7132], ["B", 0.4857, 0.1604, 0.64], ["O", 0.3151, 0.4569, 0.9188], ["O", 0.1104, 0.6471, 0.7483], ["O", 0.8481, 0.6361, 0.9651], ["La", 0.5994, 0.1489, 0.9316], ["O", 0.0325, 0.4116, 0.844], ["B", 0.0561, 0.6343, 0.6519], ["La", 0.6886, 0.4736, 0.8908], ["O", 0.7198, 0.3824, 0.958], ["O", 0.5046, 0.7327, 0.8773], ["O", 0.1942, 0.3232, 0.6413], ["O", 0.6164, 0.285, 0.6383], ["La", 0.9169, 0.8264, 0.9326], ["O", 0.2546, 0.1689, 0.8458], ["La", 0.9784, 0.2343, 0.9327], ["La", 0.355, 0.884, 0.7493], ["La", 0.796, 0.3126, 0.6741], ["O", 0.5302, 0.3327, 0.7081], ["O", 0.0643, 0.6466, 0.6809], ["La", 0.1596, 0.6841, 0.9281], ["La", 0.9337, 0.8826, 0.7869], ["O", 0.9916, 0.9542, 0.886], ["O", 0.2161, 0.6502, 0.8803], ["B", 0.3214, 0.4331, 0.9473], ["O", 0.7196, 0.7809, 0.8155], ["O", 0.6695, 0.1032, 0.6927], ["N", 0.3575, 0.1618, 0.6407], ["O", 0.7029, 0.8485, 0.9633], ["B", 0.9759, 0.0628, 0.8762], ["N", 0.3627, 0.1253, 0.9569], ["O", 0.6576, 0.3666, 0.8119], ["N", 0.1599, 0.8586, 0.961], ["O", 0.2128, 0.9432, 0.7174], ["O", 0.4942, 0.1826, 0.8864], ["La", 0.0537, 0.6392, 0.8427], ["O", 0.8553, 0.66, 0.7677], ["B", 0.2276, 0.1861, 0.8175], ["La", 0.1823, 0.9463, 0.6665], ["O", 0.1752, 0.3859, 0.7525], ["B", 0.2649, 0.8891, 0.8091], ["B", 0.8578, 0.519, 0.9512], ["O", 0.0904, 0.7531, 0.635], ["La", 0.8324, 0.2208, 0.8596], ["N", 0.329, 0.5395, 0.8158], ["B", 0.0901, 0.6577, 0.7777], ["La", 0.4162, 0.8884, 0.8751], ["La", 0.5685, 0.5297, 0.8091], ["B", 0.3782, 0.6414, 0.7964], ["O", 0.7016, 0.6732, 0.9098], ["O", 0.9719, 0.2954, 0.6989], ["O", 0.69, 0.5796, 0.7012], ["La", 0.2525, 0.109, 0.8952], ["O", 0.3904, 0.753, 0.7134], ["O", 0.9916, 0.5048, 0.6391], ["O", 0.2598, 0.8888, 0.8387], ["O", 0.7662, 0.9026, 0.7609], ["O", 0.8757, 0.0364, 0.8559], ["La", 0.5624, 0.6919, 0.7347], ["B", 0.7574, 0.9795, 0.9489], ["La", 0.7932, 0.0848, 0.7312], ["O", 0.4858, 0.0341, 0.6379], ["O", 0.2174, 0.9008, 0.9027], ["La", 0.0794, 0.3445, 0.7969], ["O", 0.8475, 0.6231, 0.8584], ["N", 0.7715, 0.1055, 0.9611], ["La", 0.7834, 0.3982, 0.7722], ["O", 0.0126, 0.5323, 0.7924], ["O", 0.4521, 0.4922, 0.9602], ["O", 0.8454, 0.2228, 0.7807], ["O", 0.0726, 0.0097, 0.7447], ["O", 0.095, 0.1315, 0.8068], ["B", 0.1511, 0.0272, 0.7213], ["La", 0.5199, 0.7157, 0.928], ["La", 0.4744, 0.1759, 0.8319], ["O", 0.1915, 0.1372, 0.7016], ["O", 0.5249, 0.488, 0.8592], ["O", 0.4867, 0.9135, 0.9221], ["B", 0.6587, 0.4476, 0.7109]]}, "definitions": "The barrier for holes is the channel's valence edge less the insulator's, and that for electrons is the insulator's conduction edge less the channel's. By our own rule, the glass's valence edge passes over one filled level for every 20 anions, which in oxides usually puts it 0.2 to 0.7 eV under the highest, and with nitrogen can put it further. Its conduction edge passes over up to as many empty levels that are spread over fewer than ten atoms.", "run_times": ["r²SCAN and HSE06 on the channel's crystal (4 atoms): 11 s on 16 vCPUs (Intel Xeon).", "melt, quench and vibrations of the glass with PET-MAD, 6 runs (97 atoms): 753 to 2,177 s each on 4 vCPUs (AMD EPYC, Intel Xeon).", "r²SCAN relaxation of the glass in the DFT code, 6 runs (97 atoms): 154 to 591 s each on 16 vCPUs (AMD EPYC, Intel Xeon).", "levels of the glass in the DFT code, once with HSE06 and twice with dielectric-dependent PBE0, 6 runs (97 atoms): 219 to 763 s each on 16 vCPUs (AMD EPYC, Intel Xeon).", "melt and quench of the insulator on the channel with PET-MAD, 10 runs (281 atoms): 943 to 2,924 s each on 16 vCPUs (AMD EPYC).", "r²SCAN relaxation of the stack in the DFT code, 10 runs (371 atoms): 449 to 1,200 s each on 16 vCPUs (AMD EPYC, Intel Xeon)."]}